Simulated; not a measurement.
{"formula": "Ni9CuAl2", "space_group": "P4/mmm", "property": "plasma frequency and Fermi velocity", "method": {"name": "r²SCAN", "program": "The DFT code and BoltzTraP2 26.3.1", "known_error": "In our tests on 28 metals, its plasma frequencies missed the measured ones by 13% in the median and were mostly too high, most of all in the magnets Fe and FeSn, at 1.7 and 2.6 times the measured."}, "notes": ["BoltzTraP2 interpolated the bands from 371 irreducible k-points. The sums over the Fermi surface are at 300 K, without spin–orbit coupling. The plasma frequency is Drude's, unscreened. All electrons are taken to have one mean free path λ, which isn't calculated. Correlations that make electrons heavier are left out.", "These are the figures of the magnetic order that is given, and can change much with that order.", "The remaining notes are on the crystal's structure and ground state.", "r²SCAN can give a metal moments that are too large, or that the real one lacks, and can choose the wrong order."], "structure": {"cell": {"a": 3.518, "c": 10.555}, "sites": [["Ni", "1a", 0, 0, 0], ["Ni", "2e", 0, 0.5, 0.5], ["Ni", "2g", 0, 0, 0.3328], ["Ni", "4i", 0, 0.5, 0.165], ["Cu", "1c", 0.5, 0.5, 0], ["Al", "2h", 0.5, 0.5, 0.3318]], "relaxed_in": "r²SCAN", "starting_structure": "a calculated one from the Alexandria database"}, "values": {"plasma_frequency_eV": 4.16, "rms_fermi_velocity_1e5_m_per_s": 3.34, "resistivity_times_mean_free_path_1e-16_ohm_m2": 11.8, "lowest_plasma_frequency_eV": 3.66, "highest_plasma_frequency_eV": 4.39, "resistivity_times_mean_free_path_along_best_axis_1e-16_ohm_m2": 10.4, "resistivity_times_mean_free_path_along_worst_axis_1e-16_ohm_m2": 15.9, "spin_polarisation_of_current_percent": 43}, "ground_state": {"method": "r²SCAN", "program": "dft", "energy_above_hull_meV_per_atom": 26, "magnetic_order": "ferromagnetic"}, "notes_on_the_results": {"notes": ["The plasma frequency is 4.39 eV in the ab plane and 3.66 along c, with a root mean square of 4.16.", "The resistivity times λ is 10.4 × 10⁻¹⁶ Ω m² in the ab plane and 15.9 along c, with a harmonic mean of 11.8.", "The mean plasma frequency is 3.52 eV for the majority spin and 2.23 eV for the minority spin, which add in squares. In these sums the two spins have 0.14 and 0.51 states per eV and atom, with root-mean-square velocities of 6.15 and 2.01 × 10⁵ m/s. With one relaxation time, the current's spin polarisation is 43%, in favour of the majority spin."]}, "run_times": {"this_property": ["r²SCAN single point with band energies, 5 runs (12 atoms, 784 k-points, spin-polarised): from 23 s (bands at 72 k-points) to 45 s (bands at 320 k-points) on 16 vCPUs (AMD EPYC), summing to 2.7 min.", "BoltzTraP2, band interpolation and Boltzmann transport, 3 runs (12 atoms): from 12 s (22 bands, 72 irreducible k-points) to 15 s (23 bands, 371 irreducible k-points) on 4 vCPUs (Intel Xeon), summing to 41 s.", "Together these used 46 vCPU-minutes."]}}